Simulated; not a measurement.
{"formula": "Th2Se5", "space_group": "Pbcn", "property": "point defect", "of": {"defect": "Sb on Se's site", "site": ["Se", "8d", 0.1325, 0.3927, 0.1162]}, "method": {"name": "DD-RSH-CAM supercell at one k-point, with the atoms held where r²SCAN left them after a search in PBEsol, and corrected for its size", "program": "VASP 6.6.1, with our DFT code for the band gap and the permittivities, and pydefect 0.10.1 for the correction", "known_error": "Four deep acceptors' levels were 0.4 to 1.2 eV deeper than measured."}, "notes": ["Only the nearest neighbours are listed, so longer bonds may be left out.", "A shallow level's depth isn't the hybrid's own, since the model takes its mass and permittivity from the study in r²SCAN."], "caution": "Some of these results are doubtful; see the notes after them.", "structure": {"cell": {"a": 8.029, "b": 10.722, "c": 8.041}, "sites": [["Th", "8d", 0.262, 0.1471, -0.0129], ["Se", "4c", 0, 0.7496, 0.25], ["Se", "8d", 0.11, 0.1021, 0.3596], ["Se", "8d", 0.1325, 0.3927, 0.1162]], "relaxed_in": "r²SCAN", "starting_structure": "a measured one from the Crystallography Open Database"}, "values": {"host_band_gap_eV": 1.27, "stable_charges": [0, -1], "transition_levels": [{"charges": "0/-1", "above_valence_band_eV": 0.0, "below_conduction_band_eV": 1.27, "kind": "shallow acceptor"}]}, "ground_state": {"method": "r²SCAN", "program": "our DFT code", "energy_above_hull_meV_per_atom": 0, "magnetic_order": "none"}, "notes_on_the_results": {"notes": ["Charges from +3 to −1 were calculated, in a supercell of 56 atoms whose images lie 11.4 Å apart. There, at one mean-value k-point, away from Γ, VASP relaxed 20 defect structures with PBEsol, and then, with r²SCAN, the best at each charge that the defect held. A relaxation stops, often at its first step in the second functional, once it is predicted to gain under 4 meV more in the first or 8 meV in the second, and that gain is counted. One that runs out of steps may have up to 50 meV left. The size correction (after Kumagai and Oba) uses a static permittivity of 19 to 90 by axis. Of three sites it is on the one that is lowest at a charge of −1, by 0.00 and 0.88 eV in PBEsol. Its other charges were started only there, and on another site its levels may differ.", "VASP then ran DD-RSH-CAM on four of the defect's structures and on the perfect cell, with the atoms held. Those are the states that were stable in r²SCAN or might become so, and the hybrid hasn't tested any other charge. The valence-band top is the perfect cell's highest level, moved by r²SCAN's step from its k-point to the true top, and the gap of 1.3 eV is DD-RSH-CAM's by our DFT code. These values leave out spin–orbit coupling, which narrows the ground state's gap by 0.03 eV. DD-RSH-CAM's share of exact exchange falls from 100% at short range to 5% at long range, which is the inverse of the crystal's electronic permittivity, and is half way between at 0.4 Å. Where a band edge is made of f levels, DD-RSH-CAM's gap can be far too wide. In our tests of CeO₂ and ThO₂, whose f shells are empty, it is 5.0 and 7.3 eV, where HSE06 gives 3.6 and 6.1.", "As the Fermi level rises through the gap, the defect's charge goes from 0 to −1. (0/−1) is shallow: no deeper state of its hole was found, and a hydrogen-like model with a calculated band mass of 0.25 free-electron masses binds it by under 0.01 eV. No positive state was found to be stable in the gap (though the crossing (+1/−1) lies only 0.06 eV inside the valence band).", "Counting from the valence-band top, the study from r²SCAN's energies, in HSE06's gap of 1.4 eV, has (0/−1) shallow, under 0.01 eV from the valence-band top by a hydrogen-like model.", "At a charge of −1, it has 4 Se at 2.67 to 3.61 Å and 4 Th at 3.13 to 3.22 Å, where Se had 4 Se at 2.92 to 3.50 Å and 4 Th at 3.02 to 3.13 Å.", "Much of the conduction-band bottom lies on Th, whose 5f levels r²SCAN misplaces, so the defect's levels are less sure than usual.", "The remaining notes are on the crystal's structure and ground state.", "At its size, the gap in r²SCAN is typically 20 to 40% too narrow, by our tests, and can be under half the real one."]}, "run_times": {"this_property": ["Our DFT code, r²SCAN DFPT permittivity and Born charges with their ground state (28 atoms, 36 k-points, 800-point k-mesh for the field's response in a reduced basis): 13 min on 32 vCPUs (AMD EPYC).", "Our DFT code, RPA@r²SCAN dielectric matrix at one q-point with its ground state (28 atoms, 1 k-point, 2,888 empty bands, 100 eV screening cutoff): 1.9 min on 16 vCPUs (AMD EPYC).", "Our DFT code, DD-RSH-CAM single point (28 atoms, 24 k-points): 5.9 min on 32 vCPUs (AMD EPYC).", "Our DFT code, DD-RSH-CAM's screened stand-in single point with band energies (28 atoms, 24 k-points, bands at 4 k-points): 12 min on 32 vCPUs (Intel Xeon).", "Our DFT code, r²SCAN single point (28 atoms, 3×3×3 k-mesh): 20 s on 4 vCPUs (Intel Xeon).", "Our DFT code, r²SCAN single point (28 atoms, 72 k-points): 17 s on 16 vCPUs (AMD EPYC).", "Our DFT code, HSE06 single point with band energies (28 atoms, 24 k-points, bands at 4 k-points): 80 min on 32 vCPUs (Intel Xeon).", "Our DFT code, r²SCAN single point with band energies (28 atoms, 36 k-points, bands at 4 k-points): 14 s on 16 vCPUs (AMD EPYC).", "Our DFT code, r²SCAN DFPT Γ-point phonons, permittivity and Born charges with their ground state (28 atoms, 36 k-points, 800-point k-mesh for the field's response in a reduced basis): 44 min on 32 vCPUs (Intel Xeon).", "pydefect, finite-size charge corrections, 33 runs: 2 to 5 s each on 4 vCPUs, summing to 87 s.", "Its runs, timed or not, include those on the perfect crystal, and the semilocal search for the defect's structures."]}}